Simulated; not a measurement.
{"formula": "SrLa14Y", "space_group": "P4/mmm", "property": "magnetic ground state among collinear orders", "method": {"name": "r²SCAN", "program": "dft", "known_error": "On metals with no moment on V to Ni or in an f shell in our tests, it told rightly whether a magnet has a net moment or is an antiferromagnet in 4 of 7, gave moments to 7 of 18 that have no magnetic order, and made weak magnets' moments several times too large. Its competing phases and elements may have used any of our builds. Put on one zero, their energies agreed within 0.13 meV per atom in nine of ten, but about one magnetic run in fifty ended in another state."}, "notes": ["The moments are spins alone, and a site's is that within a sphere whose radius is about 0.4 of its atom's shortest bond.", "A label such as La4 counts that element's sites, in the structure's order.", "r²SCAN can give a metal moments that are too large, or that the real one lacks, and can choose the wrong order."], "caution": "Some of these results are doubtful; see the notes after them.", "values": {"magnetic_order": "antiferromagnetic", "kind_of_order_is_decided_in_this_method": true, "net_moment_μB_per_formula_unit": 0.0, "site_moments_μB": {"Sr": [0.23, -0.23], "La4": [0.65, -0.65], "La5": [0.16, -0.16], "Y": [0.62, -0.62]}, "list_of_orders": [{"order": "the ground state's order (spins opposed in none of the La4–La4 pairs at 5.40 Å and all at 10.69 Å)", "energy_meV_per_magnetic_atom": -165}, {"order": "parallel spins (0.3 μB on La and 0.2 μB on Y)", "energy_meV_per_magnetic_atom": 0}, {"order": "spins opposed in all of the La4–La4 pairs at 5.40 Å and none at 10.69 Å (0.3 μB on La and no moment on Y)", "energy_meV_per_magnetic_atom": 3.1}]}, "structure": {"cell": {"a": 7.641, "c": 10.685}, "sites": [["Sr", "1a", 0, 0, 0], ["La", "1b", 0, 0, 0.5], ["La", "1d", 0.5, 0.5, 0.5], ["La", "2e", 0, 0.5, 0.5], ["La", "2f", 0, 0.5, 0], ["La", "8r", 0.2583, 0.2583, 0.257], ["Y", "1c", 0.5, 0.5, 0]], "relaxed_in": "r²SCAN", "starting_structure": "a calculated one from the Alexandria database"}, "ground_state": {"method": "r²SCAN", "program": "dft", "energy_above_hull_meV_per_atom": 19}, "notes_on_the_results": {"notes": ["By their coarse meshes of k-points, the list's energies can be several meV off.", "Spins are parallel out to 8.54 Å, and opposed in all of the La4–La4 pairs at 10.69 Å and in all of the Y–Y pairs at 10.69 Å. That leaves out the La atoms with smaller moments. The spins form alternating (001) layers, 10.7 Å apart.", "This is the lowest state found from 12 collinear starts. The list's distances and energies, per magnetic atom, are from rougher runs with fewer k-points, on one structure close to the final one. With the two compared states relaxed and with the full k-points, this state lies 154 meV per magnetic atom below parallel spins. The atoms that count as magnetic here are 1/7 of the La and all of the Y."]}}